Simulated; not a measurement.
{"formula": "Sr6N3H2Cl", "space_group": "P-3m1", "property": "band gap", "method": {"name": "HSE06, without phonons or spin–orbit coupling, but for the values that name the coupling", "program": "dft", "known_error": "In our tests on 150 semiconductors to which it gave 1 to 4 eV, HSE06 missed the measured gap by 0.3 eV on average, and was up to about 1 eV too narrow in ionic ones."}, "values": {"band_gap_eV": 2.81, "gap_type": "direct", "valence_top_at": "M", "conduction_bottom_at": "M", "least_direct_gap_eV": 2.81, "band_gap_with_spin_orbit_eV": 2.8}, "structure": {"cell": {"a": 3.835, "c": 19.656}, "sites": [["Sr", "2c", 0, 0, 0.2507], ["Sr", "2d", "1/3", "2/3", 0.0688], ["Sr", "2d", "1/3", "2/3", 0.6117], ["N", "1a", 0, 0, 0], ["N", "2d", "1/3", "2/3", 0.3197], ["H", "2d", "1/3", "2/3", 0.8402], ["Cl", "1b", 0, 0, 0.5]], "relaxed_in": "r²SCAN", "starting_structure": "a calculated one, made by putting other elements into a structure from the Materials Project or the Crystallography Open Database and relaxing it with the learned potential PET-OMat"}, "ground_state": {"method": "r²SCAN", "program": "dft", "energy_above_hull_meV_per_atom": 2, "band_gap_eV": 2.19, "magnetic_order": "none"}, "notes_on_the_results": {"notes": ["The gap with spin–orbit coupling is HSE06's, less the 0.01 eV that the coupling takes from the gap in r²SCAN on this structure."]}, "run_times": {"this_property": ["HSE06 single point with band energies (12 atoms, 36 k-points, bands at 4 k-points): 17 s on 16 vCPUs (AMD EPYC).", "r²SCAN+SOC single point with band energies (12 atoms, 36 k-points, with a search for the band edges over many further k-points): 14 s on 16 vCPUs (AMD EPYC).", "Together these used 8.3 vCPU-minutes.", "Of these, the runs added for a study of the band edges with spin–orbit coupling (methods run: r²SCAN+SOC) used 3.7 vCPU-minutes.", "A calculation may also rest on runs that weren't added for it."]}}